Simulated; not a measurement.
{"formula": "C7H15NO10Zn", "space_group": "P-1", "property": "refractive index and optical absorption", "method": {"name": "r²SCAN+rVV10 by independent particles, moved to HSE06's gap, without excitons, local fields, phonons or spin–orbit coupling", "program": "dft", "known_error": "In our tests on three crystals of molecules or rare-gas atoms the refractive index was 6 to 9% too high, partly because their relaxed cells are denser than the measured ones."}, "notes": ["Local fields, which are strong in a molecule or a molecular ion, would lower the index most along its bonds, and can halve the birefringence, though they hardly changed a carbonate's.", "The onsets rest on HSE06's gap, which is too narrow in such crystals, and leave out excitons, which lower a real edge and so take back much of that error, or reverse it. In our two tests, that gap lay 0.3 and 0.4 eV above the measured edge of absorption.", "Coordinates of k are in the reciprocal axes of the conventional cell.", "The remaining notes are on the crystal's structure and ground state.", "In a crystal of molecules, the gap in r²SCAN+rVV10 was typically 35 to 45% narrower than by G₀W₀ in our tests."], "structure": {"cell": {"a": 6.729, "b": 8.153, "c": 11.359, "alpha": 107.75, "beta": 98.26, "gamma": 101.61}, "sites": [["N", "2i", 0.0809, 0.3638, 0.236], ["H", "2i", 0.0152, 0.2666, 0.7622], ["H", "2i", -0.0003, 0.7001, 0.9575], ["H", "2i", -0.001, 0.7193, 0.3717], ["H", "2i", 0.1092, 0.8721, 0.5901], ["H", "2i", 0.2671, 0.555, 0.0325], ["H", "2i", 0.274, 0.7624, 0.1071], ["H", "2i", 0.301, 0.2966, 0.9416], ["H", "2i", 0.3234, 0.0673, 0.8032], ["H", "2i", 0.3358, 0.4151, 0.8553], ["H", "2i", 0.3604, 0.09, 0.2807], ["H", "2i", 0.3536, 0.5074, 0.6889], ["H", "2i", 0.3892, 0.1461, 0.5378], ["H", "2i", 0.4896, 0.3482, 0.1775], ["H", "2i", 0.4918, 0.0517, 0.6222], ["H", "2i", 0.4792, 0.7607, 0.5967], ["Zn", "2i", 0.308, 0.6108, 0.2851], ["C", "2i", 0.0302, 0.7421, 0.8785], ["C", "2i", 0.0534, 0.3158, 0.3366], ["C", "2i", 0.0912, 0.838, 0.6735], ["C", "2i", 0.1753, 0.9013, 0.8979], ["C", "2i", 0.1892, 0.4398, 0.4618], ["C", "2i", 0.2083, 0.9471, 0.7924], ["C", "2i", 0.2844, 0.0247, 0.0294], ["O", "2i", 0.0833, 0.7604, 0.3178], ["O", "2i", 0.169, 0.4021, 0.559], ["O", "2i", 0.2385, 0.3725, 0.9031], ["O", "2i", 0.2922, 0.649, 0.116], ["O", "2i", 0.2674, 0.9687, 0.1201], ["O", "2i", 0.3155, 0.577, 0.4614], ["O", "2i", 0.3822, 0.1797, 0.0406], ["O", "2i", 0.4167, 0.1246, 0.3723], ["O", "2i", 0.4444, 0.1604, 0.6256], ["O", "2i", 0.462, 0.5261, 0.7643]], "relaxed_in": "r²SCAN+rVV10", "starting_structure": "a measured one from the Crystallography Open Database"}, "values": {"refractive_index_at_long_wavelengths": 1.66, "electronic_permittivity": 2.75, "refractive_index_at_589_nm": 1.68, "refractive_index_at_589_nm_by_polarisation": {"at 27° from a": 1.49, "at 40° from b": 1.75, "at 42° from c": 1.79}, "birefringence_at_long_wavelengths": 0.268, "birefringence_at_589_nm": 0.298, "abbe_number": 33, "onset_of_direct_absorption_at_1_per_μm_eV": 4.93, "onset_above_band_gap_eV": 0.33, "onset_of_direct_absorption_at_10_per_μm_eV": 5.02, "direct_absorption_at_589_nm_per_μm": 0, "efficiency_of_an_ideal_solar_cell_0.5_μm_thick_by_direct_absorption_percent": 0.0}, "ground_state": {"method": "r²SCAN+rVV10", "program": "dft", "energy_above_hull_meV_per_atom": 84, "magnetic_order": "none"}, "notes_on_the_results": {"notes": ["Every transition is moved up by 1.29 eV, which makes the least direct gap 4.69 eV, as in HSE06. The band gap in HSE06 is 4.60 eV, and without phonons nothing is absorbed between the two.", "The transition across r²SCAN+rVV10's least direct gap, at the zone-boundary point k = (0, 0.5, 0), is forbidden or nearly so: its Kane energy 2|p|²/m is under 0.01 eV. The first transition at that point whose mean Kane energy is 1 eV or more lies 0.52 eV higher.", "Some polarisation reaches 1 per μm at 4.91 eV, and at 5.01 eV all of them do, a spread of 0.09 eV. The first polarisation lies at 47° from c and the last at 43° from a, 84° apart.", "Up to 12 eV, the mean ε₂, smoothed by 0.1 eV, has peaks of 2.3 at 5.3 eV, 2.4 at 6.1 eV, 1.2 at 8.2 eV and 1.7 at 9.8 eV.", "The remaining notes are on the crystal's structure and ground state.", "Its volume ends 7% smaller than in the measured structure from which it began. The calculation leaves out thermal and zero-point expansion."]}, "run_times": {"this_property": ["HSE06 single point with band energies (68 atoms, 12 k-points, bands at 8 k-points): 41 s on 16 vCPUs (Intel Xeon).", "r²SCAN+rVV10 single point with independent-particle optics (68 atoms, 36 k-points, 18-point k-mesh for the optics, 269 bands, k·p interpolation between the k-points): 43 s on 16 vCPUs (AMD EPYC).", "r²SCAN+rVV10 single point with independent-particle optics (68 atoms, 36 k-points, 1 k-point for the optics, 91 empty bands): 37 s on 16 vCPUs (Intel Xeon).", "Together these used 32 vCPU-minutes."]}}